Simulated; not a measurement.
{"formula": "Ti6VTe2", "space_group": "P-62m", "property": "Bader charges", "method": {"name": "r²SCAN, with Bader's analysis of the density", "program": "our DFT code", "known_error": "In our tests on over 100 crystals, our DFT code's and VASP's mean charges of an element differed by 0.01 e in the median, and by about 0.3 e at most, in perchlorates, where our DFT code's match a calculation with all the electrons."}, "notes": ["Sites are numbered by element in the order of the structure's list, and are given only where an element's atoms differ by 0.05 e or more.", "A Bader charge is not an oxidation state: in a salt it's usually smaller, and in an alloy it also counts how the atoms share the space.", "Our own script averages the atoms' charges, and gives any maximum of the density on a bond between two like atoms of a non-metal or metalloid to those atoms.", "Electrons between the atoms, as in an electride, count as an atom's unless the density has a maximum there.", "The values leave out spin–orbit coupling.", "The remaining notes are on the crystal's structure and ground state.", "r²SCAN can give a metal moments that are too large, or that the real one lacks, and can choose the wrong order."], "caution": "The crystal's structure or ground state is in some doubt; see the notes after the results.", "structure": {"cell": {"a": 7.273, "c": 3.535}, "sites": [["Ti", "3f", 0.3953, 0, 0], ["Ti", "3g", 0.7548, 0, 0.5], ["V", "1a", 0, 0, 0], ["Te", "2d", "1/3", "2/3", 0.5]], "relaxed_in": "r²SCAN", "starting_structure": "a calculated one from the Alexandria database"}, "values": {"mean_charges_e": {"Ti": 0.84, "V": -1.66, "Te": -1.69}, "charges_of_unlike_sites_e": {"Ti1": 0.91, "Ti2": 0.77}, "mean_basin_volumes_Å3": {"Ti": 13.5, "V": 22.2, "Te": 29.2}}, "ground_state": {"method": "r²SCAN", "program": "our DFT code", "energy_above_hull_meV_per_atom": 67, "magnetic_order": "ferromagnetic", "kind_of_order_is_decided_in_this_method": false}, "notes_on_the_results": {"notes": ["The remaining notes are on the crystal's structure and ground state.", "The magnetic order is undecided, since the lowest states are too close to rank with confidence."]}, "run_times": {"this_property": ["Our DFT code, r²SCAN single point with Bader charges (9 atoms, 1,024 k-points, spin-polarised): 60 s on 16 vCPUs (AMD EPYC)."]}}